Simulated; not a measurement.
{"material": "amorphous Nb₂O₅", "defect": "electrons trapped by the film itself, singly and as a closed-shell pair", "method": "These results are calculated by density functional theory, in the hybrid HSE06 unless a key names another functional. The film is modelled by 6 periodic cells, with no surface, which were chosen from 8 for a low energy and a wide gap. First the learned potential PET-MAD-S 1.6 quenched them from the melt at about 60 K/ps, with springs to keep hot anions from pairing. r²SCAN then aged each by keeping whichever of over 100 local disturbances lowered it, and r²SCAN+rVV10 relaxed it to zero stress. Plain r²SCAN then relaxed its atoms once more. Each site is one cell, with the deepest trap that was found in it at each charge. A pair can lie elsewhere than a single carrier, or switch several bonds, so U needn't be one trap's. Our plane-wave PAW DFT code relaxed each charge at fixed volume and spin, first in r²SCAN (500 eV) from distorted starts and from the neighbouring charges' structures, and then in HSE06 (450 eV) from the best of those, at Γ. Spin–orbit coupling and zero-point motion are left out. Charged cells have Kumagai and Oba's correction, and vertical levels that of Gake et al., both in our own code, with the film's dielectric constants from perturbation theory in r²SCAN, at Γ in one to three of its cells. A carrier that is trapped away from the defect gets a point charge of its own, even in a neutral cell. With a distant carrier the correction is rough, and can be off by more than the error stated below.", "known_error": "In our tests, mostly on vacancies, H and main-group guests in oxides and nitrides, a site's thermodynamic level in HSE06 moved by 0.05 eV in VASP at the same structures (root mean square), by 0.2 in a cell four times as large, and by 0.2 with 60% more starts, which moved a mean of six sites by 0.1. Most hardly moved, and a few by 1 eV or more. Those starts moved HSE06's vertical levels by 0.4 eV, and formation energies in both HSE06 and r²SCAN by 0.2, apart from two sites in Si₃N₄. Where we compared them, HSE06's gaps of such cells lay from about 1.5 eV under measured ones (SiO₂ and AlN) to about 1 over (Nb₂O₅), so whether a level near an edge is in a real film's gap isn't settled.", "check_against_measurements": "In HSE06, eleven vertical levels in amorphous oxides were 0.9 eV from measured absorption, photoemission and detrapping energies (root mean square), which misses our bar of 0.6, though an absorption also has the attraction that these leave out. The error in a change was 1.2 eV, against 2.1 for predicting none. HSE06's thermodynamic levels in two silicate glasses failed against redox potentials in melts: under 80% of pairs were in order, and changes were worse than predicting none. A melt compensates each charge and these cells don't, and the errors follow the defect's charge, by about 1 eV for each unit.", "warnings": ["Some of these results are doubtful; see the notes after them."], "definitions": "A level is the Fermi level at which two relaxed charges are equal in energy, whatever barrier lies between them. A vertical level keeps the atoms of its first charge, and has no attraction between electron and hole. Each method's edges are its own highest filled and lowest empty levels of the same cell with nothing added. They can be tail states, and they and the film's own traps can lie on the miscoordinated atoms that a fast quench leaves. U is the level at which a charge gains an electron less that at which it loses one. A carrier counts as spread if under about half of it lies in a sphere of 15 atoms' volume. So small a cell can't hold a shallow, hydrogen-like state. A state with no unpaired electron is spin-restricted. Each method has its own state of each charge, which is the lowest that it found, except that one with a spread carrier has to be 0.7 eV lower to count. Charges that weren't tried can be lower, as the film itself can trap further carriers. A bond is any contact within 0.45 Å of the covalent radii's sum that no third atom bridges at over 80°. But two cations, or two anions, that have two N or O neighbours in common count as bonded only if they share a filled orbital near the gap. An atom's spin or share is that in its Voronoi cell. Where a state lists contacts between the film's cations, two that have an N or O neighbour in common appear only if they share a filled orbital near the gap. A real bond can be missing from that list.", "charges_tried": ["0", "−1", "−2"], "site": "5 of 6", "the_host_cells_atoms_by_number_of_bonds_in_r2scan": {"Nb": {"4": 1, "5": 11, "6": 17, "7": 1}, "O": {"1": 2, "2": 53, "3": 20}}, "structure_before_relaxing_made_from_the_r2scan_host": {"lattice_angstrom": [[11.765, 0.346, 0.463], [0.338, 11.772, 0.193], [0.458, 0.195, 11.737]], "positions_angstrom": {"Nb1": [0.79, 10.2, 6.24], "Nb2": [12.47, 1.19, 11.89], "Nb3": [1.49, 6.69, 4.78], "Nb4": [5.29, 5.58, -1.07], "Nb5": [4.36, 4.09, 1.73], "Nb6": [7.55, 4.98, 6.65], "Nb7": [2.2, 2.2, 2.09], "Nb8": [11.24, 4.15, 4.34], "Nb9": [8.35, 6.76, 0.3], "Nb10": [4.8, 3.25, 8.21], "Nb11": [9.08, 1.04, 11.5], "Nb12": [4.01, 11.77, 6.88], "Nb13": [5.08, 6.5, 4.51], "Nb14": [8.34, 4.84, 3.07], "Nb15": [8.82, 11.55, 6.56], "Nb16": [6.08, 11.18, 3.95], "Nb17": [5.52, 1.91, 11.16], "Nb18": [8.27, 1.8, 3.25], "Nb19": [3.33, 7.57, 1.54], "Nb20": [2.2, 5.88, 8.24], "Nb21": [0.61, 7.03, 11.44], "Nb22": [7.99, 2.19, 8.16], "Nb23": [2.38, 4.13, 10.76], "Nb24": [0.87, 10.51, 2.73], "Nb25": [4.65, 8.54, 8.69], "Nb26": [7.08, 8.17, 2.81], "Nb27": [10.36, 7.91, 3.52], "Nb28": [7.58, 8.54, 6.24], "Nb29": [1.49, 10.06, 9.87], "Nb30": [3.66, 10.77, 0.98], "O31": [5.0, 7.68, 2.79], "O32": [10.03, 5.67, 3.71], "O33": [2.4, 11.08, 11.59], "O34": [6.15, 8.44, 7.46], "O35": [8.79, 1.87, 9.79], "O36": [7.27, 10.56, 5.39], "O37": [6.18, 8.22, 4.78], "O38": [1.01, 4.97, 4.19], "O39": [5.41, 7.64, 10.11], "O40": [1.24, 6.86, 9.46], "O41": [8.56, 4.01, 7.96], "O42": [12.62, 10.05, 8.58], "O43": [7.14, 1.39, 11.82], "O44": [10.91, 3.61, 5.91], "O45": [2.01, 7.26, 0.27], "O46": [4.13, 2.13, 1.07], "O47": [5.83, 4.9, 9.09], "O48": [11.71, 11.99, 1.97], "O49": [2.35, 9.48, 2.19], "O50": [8.15, 4.3, 5.12], "O51": [5.01, 11.99, 11.35], "O52": [-0.39, 7.15, 4.54], "O53": [7.17, 3.37, 2.74], "O54": [10.77, 10.81, 6.53], "O55": [2.12, 0.3, 1.94], "O56": [8.61, 5.14, 1.19], "O57": [8.76, 0.69, 4.69], "O58": [9.37, 1.28, 7.24], "O59": [3.56, 5.47, 10.35], "O60": [3.63, 4.52, 7.63], "O61": [12.64, 12.24, 10.32], "O62": [10.8, 1.99, 11.67], "O63": [3.57, 7.28, 7.94], "O64": [3.97, 2.9, 10.03], "O65": [6.37, 3.26, 7.07], "O66": [7.06, 0.58, 7.3], "O67": [2.55, 4.09, 1.18], "O68": [3.44, 6.8, 5.23], "O69": [3.22, 9.37, 9.68], "O70": [2.2, 11.53, 6.79], "O71": [5.84, 5.68, 6.0], "O72": [1.29, 6.07, 6.66], "O73": [4.59, 11.41, 5.15], "O74": [4.83, 11.02, 2.43], "O75": [0.92, 5.17, 11.52], "O76": [8.89, 7.62, 2.11], "O77": [12.29, 9.37, 11.46], "O78": [0.57, 2.5, 2.91], "O79": [7.6, 6.19, 10.76], "O80": [6.26, 2.19, 9.37], "O81": [4.62, 9.24, 12.29], "O82": [9.64, 3.17, 3.31], "O83": [1.54, 4.19, 9.13], "O84": [4.03, 1.69, 7.37], "O85": [4.74, 5.02, 3.33], "O86": [11.38, 7.35, 1.97], "O87": [6.39, 1.06, 3.55], "O88": [2.25, 7.05, 3.0], "O89": [1.86, 2.34, 11.74], "O90": [3.43, 2.86, 3.23], "O91": [4.37, 5.96, 0.87], "O92": [8.67, 0.84, 1.8], "O93": [1.03, 11.16, 4.41], "O94": [6.87, 7.86, 0.9], "O95": [7.15, 10.0, 2.79], "O96": [8.67, 8.35, 4.41], "O97": [5.46, 3.9, 0.05], "O98": [7.09, 6.17, 3.48], "O99": [10.44, 7.38, 11.3], "O100": [9.7, 11.16, 11.33], "O101": [4.34, -1.3, 7.75], "O102": [11.19, 9.64, 3.36], "O103": [1.41, 8.65, 5.49], "O104": [8.65, 9.69, 7.24], "O105": [8.22, 6.78, 6.69]}}, "gap_in_hse06_ev": 4.34, "gap_in_r2scan_ev": 3.25, "levels": [{"charges": "0/−1", "above_valence_edge_in_hse06_ev": 3.92, "below_conduction_edge_in_hse06_ev": 0.41, "above_valence_edge_in_r2scan_ev": 3.13}, {"charges": "−1/−2", "above_valence_edge_in_hse06_ev": 3.82, "below_conduction_edge_in_hse06_ev": 0.52, "above_valence_edge_in_r2scan_ev": 2.93}, {"charges": "0/−2", "above_valence_edge_in_hse06_ev": 3.87, "below_conduction_edge_in_hse06_ev": 0.47, "above_valence_edge_in_r2scan_ev": 3.03}], "vertical_levels": [{"from_charge": "−1", "to_charge": "0", "above_valence_edge_in_hse06_ev": 2.8, "below_conduction_edge_in_hse06_ev": 1.54}, {"from_charge": "−2", "to_charge": "−1", "above_valence_edge_in_hse06_ev": 2.52, "below_conduction_edge_in_hse06_ev": 1.82}], "u_by_charge_in_hse06_ev": {"−1": -0.1}, "gained_by_the_glass_itself_in_hse06_ev": 0.03, "gained_by_the_glass_itself_in_r2scan_ev": 0.05, "states_in_hse06": [{"charge": "0", "unpaired_electrons": 0, "lowest_of_the_charges_tried_at_fermi_levels": "below 3.87 eV", "unpaired_electrons_tried_in_either_method": [0], "starts": {"HSE06": 1, "r²SCAN": 4}, "largest_force_ev_per_angstrom": 0.014, "relaxed_positions_of_atoms_that_moved_over_0.15_angstrom": {"Nb4": [5.29, 5.67, -1.22], "Nb5": [4.4, 4.32, 1.57], "Nb7": [2.34, 2.16, 2.27], "Nb17": [5.6, 2.09, 11.22], "O34": [6.07, 8.63, 7.38], "O39": [5.45, 7.7, 9.98], "O42": [12.74, 10.16, 8.55], "O43": [7.2, 1.54, 11.82], "O44": [11.1, 3.47, 5.78], "O46": [4.26, 2.34, 1.3], "O47": [5.89, 4.98, 8.97], "O50": [8.2, 4.43, 5.2], "O51": [5.02, 12.19, 11.53], "O55": [2.03, 0.32, 1.77], "O67": [2.58, 4.11, 1.4], "O70": [2.12, 11.66, 6.61], "O78": [0.56, 2.62, 2.65], "O85": [4.66, 4.9, 3.3], "O89": [1.89, 2.37, 11.56], "O90": [3.05, 2.2, 3.82], "O91": [4.4, 6.07, 0.75], "O97": [5.47, 3.97, -0.09], "O101": [4.08, -1.24, 7.72], "O105": [8.05, 6.8, 6.81]}}, {"charge": "−1", "unpaired_electrons": 1, "carriers": "bound", "correction_included_in_hse06_ev": 0.05, "atoms_with_most_spin": [{"atom": "Nb5", "spin": 0.7, "bonds": "O at 1.86, O at 1.95, O at 2.04, O at 2.05, O at 2.08 Å"}], "other_minima": [{"uncorrected_energy_over_this_in_hse06_ev": 0.06, "unpaired_electrons": 1}, {"uncorrected_energy_over_this_in_hse06_ev": 0.25, "unpaired_electrons": 1}], "unpaired_electrons_tried_in_either_method": [1], "starts": {"HSE06": 6, "r²SCAN": 17}, "largest_force_ev_per_angstrom": 0.015, "relaxed_positions_of_atoms_that_moved_over_0.15_angstrom": {"Nb5": [4.47, 4.24, 1.66], "Nb7": [2.38, 2.21, 2.22], "Nb8": [11.36, 4.12, 4.22], "O34": [6.1, 8.6, 7.41], "O42": [12.76, 10.14, 8.54], "O44": [11.15, 3.41, 5.74], "O46": [4.27, 2.21, 1.27], "O50": [8.21, 4.43, 5.22], "O51": [4.99, 12.13, 11.49], "O70": [2.14, 11.66, 6.63], "O78": [0.56, 2.65, 2.58], "O89": [1.85, 2.34, 11.5], "O90": [3.05, 2.31, 3.78], "O91": [4.38, 6.09, 0.76], "O97": [5.46, 3.93, -0.1], "O101": [4.1, -1.27, 7.71], "O105": [8.1, 6.8, 6.83]}}, {"charge": "−2", "unpaired_electrons": 0, "carriers": "bound", "lowest_of_the_charges_tried_at_fermi_levels": "above 3.87 eV", "correction_included_in_hse06_ev": 0.03, "shortest_new_or_shortened_unbridged_contacts_between_the_films_cations": ["Nb14–Nb18 at 2.64 Å"], "trapped_pairs": [{"what": "a pair of electrons", "mainly_on": [{"atom": "Nb14", "share": 0.32, "bonds": "O at 1.92, O at 1.98, O at 2.06, O at 2.07, O at 2.09, O at 2.22, Nb at 2.64 Å"}, {"atom": "Nb18", "share": 0.28, "bonds": "O at 1.77, O at 2.01, O at 2.05, O at 2.05, O at 2.12, O at 2.54, Nb at 2.64 Å"}]}], "unpaired_electrons_tried_in_either_method": [0], "starts": {"HSE06": 1, "r²SCAN": 26}, "largest_force_ev_per_angstrom": 0.018, "relaxed_positions_of_atoms_that_moved_over_0.15_angstrom": {"Nb5": [4.75, 3.98, 1.88], "Nb6": [7.47, 4.91, 6.52], "Nb7": [2.31, 2.33, 2.06], "Nb11": [9.09, 1.21, 11.53], "Nb15": [8.84, 11.65, 6.45], "Nb18": [7.96, 2.15, 3.28], "Nb19": [3.44, 7.4, 1.53], "Nb24": [0.68, 10.61, 2.76], "Nb30": [3.55, 10.76, 1.11], "O43": [7.11, 1.26, 11.67], "O44": [10.91, 3.76, 5.86], "O46": [4.34, 2.06, 1.14], "O49": [2.15, 9.66, 2.23], "O50": [7.9, 4.05, 4.98], "O53": [6.55, 3.54, 2.53], "O57": [8.6, 0.87, 4.7], "O62": [10.83, 2.13, 11.62], "O67": [2.78, 3.97, 1.06], "O68": [3.44, 6.95, 5.24], "O78": [0.71, 2.72, 2.87], "O81": [4.47, 9.2, 12.4], "O85": [4.56, 5.17, 3.36], "O90": [3.58, 2.88, 3.23], "O91": [4.51, 5.9, 0.89], "O92": [8.46, 1.42, 1.75], "O100": [9.82, 11.34, 11.56], "O105": [8.14, 6.69, 6.56]}}], "notes_on_the_results": {"warnings": ["A later check found that this learned potential's quench tends to leave Nb₂O₅ too open. We haven't tested how that affects the defects."]}}